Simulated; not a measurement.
{"formula": "BaB2Se4", "space_group": "Cccm", "property": "refractive index and optical absorption", "method": {"name": "r²SCAN+rVV10 by independent particles, moved to HSE06's gap, without excitons, local fields, phonons or spin–orbit coupling", "program": "dft", "known_error": "In our tests on 54 crystals with direct gaps over 1.2 eV, it missed the refractive index measured below the gap by 3% on average, while Abbe numbers were about a quarter too high, and absorption near the edge was often only half the measured."}, "notes": ["The onsets share the error of HSE06's gap. In our tests on 150 semiconductors to which it gave 1 to 4 eV, HSE06 missed the measured gap by 0.3 eV on average, and was up to about 1 eV too narrow in ionic ones.", "Coordinates of k are in the reciprocal axes of the conventional cell.", "The remaining notes are on the crystal's structure and ground state.", "The crystal lies 16 meV per atom above another structure of this formula, one built by analogy with a form of BaB₂S₄, in space group Cc.", "The gap in r²SCAN+rVV10 is typically 20 to 30% too narrow, by our tests."], "values": {"refractive_index_at_long_wavelengths": 2.3, "electronic_permittivity": 5.3, "refractive_index_at_589_nm": 2.4, "refractive_index_at_589_nm_by_polarisation": {"along a": 2.51, "along b": 2.35, "along c": 2.34}, "birefringence_at_long_wavelengths": 0.143, "birefringence_at_589_nm": 0.165, "abbe_number": null, "onset_of_direct_absorption_at_1_per_μm_eV": 3.65, "onset_above_band_gap_eV": 1.11, "onset_of_direct_absorption_at_10_per_μm_eV": 3.94, "direct_absorption_at_589_nm_per_μm": 0, "efficiency_of_an_ideal_solar_cell_0.5_μm_thick_by_direct_absorption_percent": 0.8}, "structure": {"cell": {"a": 5.542, "b": 11.079, "c": 11.089}, "sites": [["Ba", "4a", 0, 0, 0.25], ["B", "8l", 0.0002, 0.2517, 0], ["Se", "8k", 0.25, 0.25, 0.1393], ["Se", "8l", 0.2495, 0.8894, 0]], "relaxed_in": "r²SCAN+rVV10", "starting_structure": "a calculated one, made by putting other elements into a structure from the Materials Project or the Crystallography Open Database and relaxing it with the learned potential PET-OMat"}, "ground_state": {"method": "r²SCAN+rVV10", "program": "dft", "energy_above_hull_meV_per_atom": 16, "magnetic_order": "none"}, "notes_on_the_results": {"notes": ["Every transition is moved up by 0.66 eV, which makes the least direct gap 2.67 eV, as in HSE06. The band gap in HSE06 is 2.54 eV, and without phonons nothing is absorbed between the two.", "The transition across r²SCAN+rVV10's least direct gap, at the zone-boundary point k = (0, 1, 0), is forbidden or nearly so: its Kane energy 2|p|²/m is under 0.01 eV. The first transition at that point whose mean Kane energy is 1 eV or more lies 2.29 eV higher.", "Direct absorption that is under 1 per μm, but can still matter in a thick piece, begins at the least direct gap of 2.67 eV.", "Some polarisation reaches 1 per μm at 3.59 eV, and at 3.75 eV all of them do, a spread of 0.16 eV. By axis, it is first reached at 3.70 eV along a, 3.75 eV along b and 3.59 eV along c.", "Up to 10 eV, the mean ε₂, smoothed by 0.1 eV, has a peak of 9.7 at 6.9 eV.", "The mean index rises by 0.0790 from 656 to 486 nm, for an Abbe number of 17.7, which doesn't count, since the crystal absorbs at or near those wavelengths.", "Sunlight (AM1.5G) offers 5.7 mA/cm² above the band gap of 2.54 eV, of which a film 500 nm thick on a mirror, with no reflection at its front, absorbs 0.4 by direct transitions. With only the radiative loss of a perfect absorber with that gap, a film's efficiency would be 0.8%.", "Spin–orbit coupling, which is left out, narrows the band gap by 0.15 eV, but hardly changes the least direct one."]}, "run_times": {"this_property": ["HSE06 single point with band energies (14 atoms, 24 k-points, bands at 4 k-points): 29 s on 16 vCPUs (Intel Xeon).", "r²SCAN+rVV10 single point with independent-particle optics (14 atoms, 48 k-points, 24-point k-mesh for the optics, 153 bands, k·p interpolation between the k-points): 81 s on 4 vCPUs (AMD EPYC).", "r²SCAN+rVV10 single point with independent-particle optics (14 atoms, 48 k-points, 1 k-point for the optics, 35 empty bands): 35 s on 4 vCPUs (AMD EPYC).", "Together these used 15 vCPU-minutes."]}}